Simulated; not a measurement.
{"material": "LaRu₂ on c-BN(001)", "family": "contacts to nitride semiconductors", "design": {"semiconductor": "c-BN", "face": "(001)", "contact": "LaRu2"}, "name": "LaRu₂ on c-BN(001)", "semiconductor": "c-BN", "semiconductor_face": "(001)", "contact": "LaRu2", "contact_structure": "relaxed from COD 1523459", "contact_space_group": "Fd-3m", "spin": "none, so any magnetic order is left out", "terminating_element": null, "segregated_element": null, "method": "Periodic cells of alternating semiconductor and contact, each with two interfaces and its own orientation of the contact, which takes the strain. The learned potential PET-MAD chose each cell's endings and arrangement. Our DFT code then relaxed all but the semiconductor's middle in r²SCAN (PAW, 480 eV). A barrier joins r²SCAN's Fermi level to the bulk's HSE06 band edges through the electrostatic potential in that middle, with spin–orbit coupling in the valence edge. It and the interface energy are means of the cell's two interfaces. The interface energy is against the bulk semiconductor and the strained contact, whose strain energy is the learned potential's, at the chemical potentials given, which are in the middle of any range that is left free, and against the pure element for any added atoms. That with no reservoir has each cell at the potentials that favour it least, of those that the two crystals allow. A relaxation has settled once its forces are under 0.12 eV/Å and the next step promises under 0.03 eV, or once they are under 0.35 eV/Å and two steps have gained under 0.03 eV.", "check_against_measurements": {"summary": "This method failed its comparison with measurements on such contacts. Against published electron barriers of 13 contacts on GaN and AlN, it was 1.16 eV off (root mean square), though studies of n-type and p-type layers differ by more than that among themselves. Within one study, the difference between two contacts was 1.00 eV off, which is worse than the 0.42 eV of predicting none. AlGaN₂, BN, most compounds and interface energies are unchecked. That comparison came before the search was made to favour stoichiometric faces, and a rerun of most of its cases was still worse than predicting none. The calculated gaps of GaN and AlN are 3.15 and 5.61 eV, against a measured 3.43 (Liu et al., MRS Proceedings) and 6.02 (Physical Review B 82, 075208, 2010). So these values are this method's, and aren't known to be a real contact's.", "properties": {}}, "notes": ["every interface is clean and at 0 K; the search lets the outer 3 to 4 Å of each crystal mix, which for a reactive metal can take up most or all of the contact, as that may be only 11 Å thick", "the search is short and can miss the lowest arrangement, and the barriers have no image lowering or band bending", "the k-mesh is shifted to leave out the zone's centre, so states at a band's very edge aren't sampled; a negative barrier means that the Fermi level lies in the band, and its size is rough", "VASP supplied the band edges' small steps from the k-mesh to the true extrema, and the spin–orbit shift", "in choosing the cells, any more or less N than a stoichiometric face has was priced at whichever end of the semiconductor's range of chemical potentials favours it least"], "caution": "Some of these results are doubtful; see the notes after them.", "electron_barrier_eV": 4.36, "hole_barrier_eV": 1.42, "hse06_band_gap_eV": 5.78, "interface_energy_J_per_m2": 2.53, "interface_energy_with_no_reservoir_J_per_m2": 2.76, "values_are": "means over the cells", "cells_without_a_result": 0, "barrier_standard_error_eV": 0.19, "barrier_standard_error_is": "from the 0.27 eV by which such a contact's cells usually scatter", "chemical_potentials_against_the_elements_eV": {"B": -1.32, "N": -1.32, "La": -0.15, "Ru": -0.08}, "cells": [{"contact_face": "(100)", "contact_strains_percent": [5.3, 5.3], "area_angstrom2": 32.6, "formula": "B51La9N52Ru16", "electron_barrier_eV": 4.32, "hole_barrier_eV": 1.46, "interface_energy_J_per_m2": 2.28, "k_mesh": [6, 6, 1], "largest_force_eV_per_angstrom": 0.323, "relaxation_settled": false, "thickest_mixed_layer_angstrom": 0.6, "contact_atoms": 25, "contact_atoms_over_3.6_angstrom_from_the_semiconductors": 15, "structure_from_the_learned_potential": {"lattice_angstrom": [[2.555, 5.11, 0.0], [-5.11, 2.555, 0.0], [1.158, 1.392, 34.28]], "species": ["Ru", "Ru", "La", "Ru", "Ru", "N", "La", "B", "B", "B", "N", "N", "N", "N", "N", "B", "B", "B", "B", "B", "N", "N", "N", "N", "N", "B", "B", "B", "B", "B", "N", "N", "N", "N", "N", "B", "B", "B", "B", "B", "N", "N", "N", "N", "N", "B", "B", "B", "B", "B", "N", "N", "N", "N", "N", "B", "B", "B", "B", "B", "N", "N", "N", "N", "N", "B", "B", "B", "B", "B", "N", "N", "N", "N", "N", "B", "B", "B", "B", "B", "N", "N", "N", "N", "N", "B", "B", "B", "B", "B", "N", "N", "N", "N", "N", "B", "B", "B", "B", "B", "N", "N", "N", "N", "N", "B", "B", "B", "La", "N", "Ru", "Ru", "La", "Ru", "Ru", "La", "Ru", "Ru", "La", "Ru", "Ru", "La", "Ru", "Ru", "La", "Ru", "Ru", "La"], "cartesian_positions_angstrom": [[-0.394, 5.191, -12.725], [-1.859, 2.452, -12.658], [-4.937, 2.679, -11.756], [-0.147, 3.482, -10.957], [-2.619, 4.295, -10.738], [1.791, 3.617, -10.261], [-0.046, 6.39, -9.724], [-1.313, 3.834, -8.958], [-3.651, 3.884, -8.925], [1.331, 3.79, -8.923], [-3.832, 2.677, -8.137], [1.264, 5.012, -8.13], [-1.292, 2.613, -8.106], [1.259, 2.551, -8.104], [-1.256, 5.047, -8.085], [-5.11, 2.569, -7.274], [-2.553, 2.568, -7.218], [-0.038, 2.545, -7.216], [0.014, 5.076, -7.215], [-2.505, 5.113, -7.199], [-2.552, 1.269, -6.327], [-0.023, 1.276, -6.314], [-2.541, 6.39, -6.322], [0.008, 3.82, -6.285], [-2.558, 3.834, -6.287], [-1.265, 6.384, -5.422], [-1.291, 1.277, -5.42], [1.283, 3.828, -5.416], [-3.838, 3.84, -5.41], [-1.271, 3.829, -5.4], [-3.83, 2.555, -4.508], [1.277, 5.109, -4.513], [1.28, 2.56, -4.507], [-1.283, 2.549, -4.504], [-1.276, 5.107, -4.507], [-0.003, 5.112, -3.611], [-2.551, 2.552, -3.608], [-2.552, 5.111, -3.614], [-0.001, -0.001, -3.61], [0.001, 2.557, -3.611], [0.0, 6.387, -2.71], [-2.555, 3.832, -2.71], [-2.555, 6.387, -2.71], [0.0, 1.278, -2.71], [0.0, 3.832, -2.71], [1.278, 3.832, -1.807], [-1.278, 1.278, -1.807], [-1.278, 3.832, -1.807], [-1.278, 6.387, -1.807], [-3.832, 3.832, -1.807], [1.278, 5.11, -0.903], [-1.278, 2.555, -0.903], [-1.278, 5.11, -0.903], [-3.832, 2.555, -0.903], [-3.832, 5.11, -0.903], [-2.555, 5.11, 0.0], [0.0, 0.0, 0.0], [0.0, 2.555, 0.0], [0.0, 5.11, 0.0], [-2.555, 2.555, 0.0], [-2.555, 6.387, 0.903], [0.0, 1.278, 0.903], [0.0, 3.832, 0.903], [0.0, 6.387, 0.903], [-2.555, 3.832, 0.903], [-1.278, 3.832, 1.807], [-1.278, 6.387, 1.807], [-3.832, 3.832, 1.807], [1.278, 3.832, 1.807], [-1.278, 1.278, 1.807], [-1.278, 5.11, 2.71], [-3.832, 2.555, 2.71], [-3.832, 5.11, 2.71], [1.278, 5.11, 2.71], [-1.278, 2.555, 2.71], [0.002, 2.556, 3.616], [0.001, 5.108, 3.613], [-2.554, 2.552, 3.61], [-2.554, 5.108, 3.61], [-0.001, -0.0, 3.611], [-0.005, 1.276, 4.509], [0.001, 3.835, 4.516], [-2.554, 6.385, 4.51], [0.004, 6.386, 4.513], [-2.553, 3.827, 4.511], [-3.836, 3.828, 5.404], [-1.277, 6.38, 5.422], [1.282, 3.845, 5.42], [-1.271, 3.825, 5.427], [-1.277, 1.285, 5.425], [-3.827, 5.11, 6.289], [-3.844, 2.554, 6.293], [-1.27, 5.089, 6.328], [-1.278, 2.555, 6.33], [1.278, 5.136, 6.325], [-2.544, 5.052, 7.204], [0.022, 2.548, 7.23], [-2.583, 2.546, 7.235], [-0.012, 0.039, 7.222], [0.016, 5.117, 7.286], [-2.616, 3.816, 8.104], [-2.559, 6.401, 8.1], [0.056, 1.288, 8.108], [-0.094, 6.402, 8.141], [0.123, 3.831, 8.143], [1.33, 3.655, 8.93], [-1.318, 6.332, 8.935], [-3.837, 3.849, 8.968], [-1.269, 2.61, 9.753], [-1.48, 5.81, 10.26], [-3.364, 5.18, 10.738], [-4.206, 2.64, 10.884], [0.168, 4.959, 11.802], [-2.645, 3.084, 12.758], [0.086, 1.802, 12.76], [-2.532, 6.248, 13.677], [-0.651, 3.792, 14.435], [-1.883, 1.285, 14.414], [-3.878, 3.778, 15.445], [1.19, 4.472, 16.248], [-1.222, 5.671, 16.273], [-1.312, 2.531, 17.167], [-4.512, 2.511, 18.003], [-3.156, 5.182, 17.987], [-0.003, 5.076, 18.953], [-2.665, 3.284, 19.769], [0.035, 1.913, 19.786], [-2.491, 6.465, 20.651]]}, "structure_relaxed_in_r2scan": {"lattice_angstrom": [[2.555, 5.11, 0.0], [-5.11, 2.555, 0.0], [1.35, 1.327, 34.294]], "species": ["Ru", "Ru", "La", "Ru", "Ru", "N", "La", "B", "B", "B", "N", "N", "N", "N", "N", "B", "B", "B", "B", "B", "N", "N", "N", "N", "N", "B", "B", "B", "B", "B", "N", "N", "N", "N", "N", "B", "B", "B", "B", "B", "N", "N", "N", "N", "N", "B", "B", "B", "B", "B", "N", "N", "N", "N", "N", "B", "B", "B", "B", "B", "N", "N", "N", "N", "N", "B", "B", "B", "B", "B", "N", "N", "N", "N", "N", "B", "B", "B", "B", "B", "N", "N", "N", "N", "N", "B", "B", "B", "B", "B", "N", "N", "N", "N", "N", "B", "B", "B", "B", "B", "N", "N", "N", "N", "N", "B", "B", "B", "La", "N", "Ru", "Ru", "La", "Ru", "Ru", "La", "Ru", "Ru", "La", "Ru", "Ru", "La", "Ru", "Ru", "La", "Ru", "Ru", "La"], "cartesian_positions_angstrom": [[-0.569, 5.089, -12.763], [-1.951, 2.543, -12.768], [-5.003, 2.646, -11.85], [-0.192, 3.481, -11.038], [-2.642, 4.305, -10.757], [1.711, 3.601, -10.294], [-0.041, 6.377, -9.729], [-1.373, 3.851, -8.942], [-3.642, 3.863, -8.92], [1.351, 3.777, -8.91], [-3.83, 2.65, -8.15], [1.273, 5.019, -8.158], [-1.281, 2.614, -8.145], [1.263, 2.54, -8.109], [-1.271, 5.064, -8.106], [-5.111, 2.566, -7.283], [-2.546, 2.566, -7.226], [-0.035, 2.538, -7.228], [0.009, 5.067, -7.222], [-2.51, 5.109, -7.19], [-2.55, 1.27, -6.339], [-0.02, 1.268, -6.34], [-2.533, 6.392, -6.336], [0.003, 3.808, -6.304], [-2.557, 3.825, -6.298], [-1.27, 6.389, -5.427], [-1.275, 1.27, -5.428], [1.286, 3.828, -5.422], [-3.843, 3.826, -5.425], [-1.274, 3.827, -5.405], [-3.837, 2.553, -4.52], [1.278, 5.107, -4.518], [1.282, 2.545, -4.524], [-1.276, 2.546, -4.513], [-1.274, 5.111, -4.515], [0.001, 5.11, -3.612], [-2.557, 2.554, -3.616], [-2.555, 5.111, -3.613], [-0.001, 0.0, -3.613], [0.007, 2.554, -3.614], [0.0, 6.387, -2.71], [-2.555, 3.832, -2.71], [-2.555, 6.387, -2.71], [0.0, 1.278, -2.71], [0.0, 3.832, -2.71], [1.278, 3.832, -1.807], [-1.278, 1.278, -1.807], [-1.278, 3.832, -1.807], [-1.278, 6.387, -1.807], [-3.832, 3.832, -1.807], [1.278, 5.11, -0.903], [-1.278, 2.555, -0.903], [-1.278, 5.11, -0.903], [-3.832, 2.555, -0.903], [-3.832, 5.11, -0.903], [-2.555, 5.11, 0.0], [0.0, 0.0, 0.0], [0.0, 2.555, 0.0], [0.0, 5.11, 0.0], [-2.555, 2.555, 0.0], [-2.555, 6.387, 0.903], [0.0, 1.278, 0.903], [0.0, 3.832, 0.903], [0.0, 6.387, 0.903], [-2.555, 3.832, 0.903], [-1.278, 3.832, 1.807], [-1.278, 6.387, 1.807], [-3.832, 3.832, 1.807], [1.278, 3.832, 1.807], [-1.278, 1.278, 1.807], [-1.278, 5.11, 2.71], [-3.832, 2.555, 2.71], [-3.832, 5.11, 2.71], [1.278, 5.11, 2.71], [-1.278, 2.555, 2.71], [-0.0, 2.558, 3.613], [-0.0, 5.112, 3.614], [-2.555, 2.551, 3.614], [-2.554, 5.106, 3.612], [-0.0, -0.004, 3.613], [-0.001, 1.279, 4.51], [0.01, 3.837, 4.518], [-2.553, 6.382, 4.516], [0.002, 6.385, 4.523], [-2.549, 3.827, 4.515], [-3.832, 3.831, 5.404], [-1.278, 6.387, 5.42], [1.285, 3.848, 5.421], [-1.268, 3.832, 5.422], [-1.276, 1.281, 5.427], [-3.822, 5.116, 6.295], [-3.846, 2.556, 6.302], [-1.254, 5.096, 6.329], [-1.279, 2.558, 6.335], [1.28, 5.135, 6.337], [-2.536, 5.064, 7.181], [0.021, 2.552, 7.215], [-2.591, 2.553, 7.219], [-0.005, 0.038, 7.223], [0.024, 5.115, 7.28], [-2.593, 3.831, 8.102], [-2.558, 6.401, 8.1], [0.067, 1.286, 8.135], [-0.083, 6.398, 8.152], [0.107, 3.832, 8.143], [1.32, 3.648, 8.915], [-1.323, 6.316, 8.906], [-3.809, 3.928, 8.936], [-1.279, 2.603, 9.721], [-1.5, 5.943, 10.29], [-3.353, 5.196, 10.747], [-4.178, 2.736, 11.025], [0.126, 4.998, 11.834], [-2.57, 3.119, 12.731], [-0.039, 1.94, 12.777], [-2.497, 6.314, 13.678], [-0.612, 3.853, 14.553], [-1.835, 1.298, 14.486], [-3.808, 3.825, 15.402], [1.25, 4.523, 16.201], [-1.304, 5.8, 16.313], [-1.278, 2.588, 17.128], [-4.479, 2.632, 18.039], [-3.204, 5.174, 18.017], [0.011, 5.15, 18.876], [-2.554, 3.236, 19.703], [-0.019, 2.022, 19.813], [-2.467, 6.454, 20.595]]}}, {"contact_face": "(100)", "contact_strains_percent": [-5.8, -5.8], "area_angstrom2": 26.1, "formula": "B40La7N40Ru10", "electron_barrier_eV": 4.4, "hole_barrier_eV": 1.38, "interface_energy_J_per_m2": 2.78, "rough_electron_barriers_at_the_semiconductors_upper_and_lower_faces_from_the_field_in_its_middle_eV": [4.33, 4.47], "k_mesh": [6, 6, 1], "largest_force_eV_per_angstrom": 0.338, "relaxation_settled": true, "thickest_mixed_layer_angstrom": 0.0, "contact_atoms": 17, "contact_atoms_over_3.6_angstrom_from_the_semiconductors": 13, "structure_from_the_learned_potential": {"lattice_angstrom": [[5.11, 0.0, 0.0], [0.0, 5.11, 0.0], [1.276, 1.261, 32.822]], "species": ["Ru", "Ru", "La", "Ru", "Ru", "La", "B", "B", "N", "N", "N", "N", "B", "B", "B", "B", "N", "N", "N", "N", "B", "B", "B", "B", "N", "N", "N", "N", "B", "B", "B", "B", "N", "N", "N", "N", "B", "B", "B", "B", "N", "N", "N", "N", "B", "B", "B", "B", "N", "N", "N", "N", "B", "B", "B", "B", "N", "N", "N", "N", "B", "B", "B", "B", "N", "N", "N", "N", "B", "B", "B", "B", "N", "N", "N", "N", "B", "B", "B", "B", "N", "N", "N", "N", "B", "B", "La", "La", "Ru", "Ru", "La", "Ru", "Ru", "La", "Ru", "Ru", "La"], "cartesian_positions_angstrom": [[3.902, 1.277, -13.671], [1.186, 1.28, -13.658], [5.085, 3.829, -12.28], [2.551, 1.274, -11.644], [2.556, 3.822, -10.717], [5.102, 1.276, -9.749], [3.615, 3.834, -8.888], [1.496, 3.837, -8.883], [1.26, 5.054, -8.109], [3.845, 5.051, -8.114], [3.845, 2.618, -8.11], [1.259, 2.619, -8.111], [2.556, 0.026, -7.245], [2.553, 2.53, -7.247], [-0.002, 5.079, -7.219], [-0.0, 2.585, -7.218], [2.554, 1.278, -6.33], [-0.001, 1.276, -6.328], [2.554, 3.833, -6.302], [5.109, 3.833, -6.279], [1.276, 1.276, -5.424], [3.834, 1.277, -5.424], [1.284, 3.831, -5.409], [3.826, 3.831, -5.407], [1.276, 2.55, -4.51], [1.276, 0.002, -4.513], [3.827, 0.003, -4.511], [3.826, 2.55, -4.509], [2.552, 2.551, -3.611], [2.552, 0.004, -3.614], [5.107, 2.552, -3.613], [5.108, 0.003, -3.616], [2.555, 3.832, -2.71], [2.555, 1.278, -2.71], [5.11, 3.832, -2.71], [5.11, 1.278, -2.71], [3.832, 1.278, -1.807], [3.832, 3.832, -1.807], [1.278, 1.278, -1.807], [1.278, 3.832, -1.807], [3.832, 2.555, -0.903], [3.832, 5.11, -0.903], [1.278, 2.555, -0.903], [1.278, 5.11, -0.903], [0.0, 0.0, 0.0], [0.0, 2.555, 0.0], [2.555, 0.0, 0.0], [2.555, 2.555, 0.0], [0.0, 1.278, 0.903], [0.0, 3.832, 0.903], [2.555, 1.278, 0.903], [2.555, 3.832, 0.903], [1.278, 3.832, 1.807], [1.278, 1.278, 1.807], [3.832, 3.832, 1.807], [3.832, 1.278, 1.807], [1.278, 5.11, 2.71], [1.278, 2.555, 2.71], [3.832, 5.11, 2.71], [3.832, 2.555, 2.71], [2.557, 2.554, 3.609], [2.559, -0.004, 3.607], [-0.001, 2.552, 3.609], [-0.002, -0.002, 3.612], [2.557, 3.832, 4.509], [5.107, 3.828, 4.51], [2.555, 1.273, 4.506], [5.105, 1.276, 4.511], [1.278, 3.834, 5.403], [1.277, 1.272, 5.403], [3.833, 3.825, 5.414], [3.83, 1.282, 5.414], [1.275, 2.552, 6.28], [1.282, 5.108, 6.303], [3.838, 5.109, 6.313], [3.829, 2.553, 6.323], [2.524, 2.551, 7.218], [0.029, 2.552, 7.219], [2.599, 5.11, 7.226], [5.078, 5.105, 7.226], [2.509, 3.818, 8.102], [0.053, 3.817, 8.104], [2.507, 1.288, 8.105], [0.051, 1.285, 8.104], [1.279, 4.204, 8.761], [1.278, 0.898, 8.76], [3.832, 2.551, 9.754], [1.287, 5.1, 11.712], [3.807, 1.296, 12.868], [3.802, 3.77, 12.87], [1.234, 2.542, 13.971], [2.543, 5.095, 14.932], [5.078, 5.095, 14.938], [3.794, 2.543, 16.068], [1.24, 1.224, 17.063], [1.244, 3.85, 17.067], [3.798, 5.097, 18.196]]}, "structure_relaxed_in_r2scan": {"lattice_angstrom": [[5.11, 0.0, 0.0], [0.0, 5.11, 0.0], [1.255, 1.254, 32.965]], "species": ["Ru", "Ru", "La", "Ru", "Ru", "La", "B", "B", "N", "N", "N", "N", "B", "B", "B", "B", "N", "N", "N", "N", "B", "B", "B", "B", "N", "N", "N", "N", "B", "B", "B", "B", "N", "N", "N", "N", "B", "B", "B", "B", "N", "N", "N", "N", "B", "B", "B", "B", "N", "N", "N", "N", "B", "B", "B", "B", "N", "N", "N", "N", "B", "B", "B", "B", "N", "N", "N", "N", "B", "B", "B", "B", "N", "N", "N", "N", "B", "B", "B", "B", "N", "N", "N", "N", "B", "B", "La", "La", "Ru", "Ru", "La", "Ru", "Ru", "La", "Ru", "Ru", "La"], "cartesian_positions_angstrom": [[3.927, 1.284, -13.696], [1.168, 1.284, -13.687], [5.098, 3.839, -12.377], [2.549, 1.281, -11.716], [2.551, 3.825, -10.712], [5.106, 1.277, -9.726], [3.602, 3.832, -8.855], [1.503, 3.833, -8.854], [1.254, 5.059, -8.125], [3.851, 5.058, -8.126], [3.85, 2.606, -8.125], [1.255, 2.606, -8.127], [2.553, 0.022, -7.25], [2.552, 2.532, -7.25], [-0.003, 5.072, -7.205], [-0.002, 2.596, -7.208], [2.554, 1.278, -6.346], [-0.001, 1.28, -6.339], [2.559, 3.832, -6.309], [5.108, 3.832, -6.281], [1.27, 1.276, -5.427], [3.838, 1.278, -5.426], [1.281, 3.831, -5.418], [3.831, 3.833, -5.411], [1.279, 2.552, -4.521], [1.281, -0.001, -4.519], [3.838, 0.004, -4.515], [3.836, 2.552, -4.517], [2.556, 2.552, -3.622], [2.557, 0.003, -3.618], [5.114, 2.554, -3.617], [5.115, 0.001, -3.614], [2.555, 3.832, -2.71], [2.555, 1.278, -2.71], [5.11, 3.832, -2.71], [5.11, 1.278, -2.71], [3.832, 1.278, -1.807], [3.832, 3.832, -1.807], [1.278, 1.278, -1.807], [1.278, 3.832, -1.807], [3.832, 2.555, -0.903], [3.832, 5.11, -0.903], [1.278, 2.555, -0.903], [1.278, 5.11, -0.903], [0.0, 0.0, 0.0], [0.0, 2.555, 0.0], [2.555, 0.0, 0.0], [2.555, 2.555, 0.0], [0.0, 1.278, 0.903], [0.0, 3.832, 0.903], [2.555, 1.278, 0.903], [2.555, 3.832, 0.903], [1.278, 3.832, 1.807], [1.278, 1.278, 1.807], [3.832, 3.832, 1.807], [3.832, 1.278, 1.807], [1.278, 5.11, 2.71], [1.278, 2.555, 2.71], [3.832, 5.11, 2.71], [3.832, 2.555, 2.71], [2.556, 2.556, 3.616], [2.556, 0.004, 3.618], [-0.001, 2.553, 3.614], [-0.001, 0.001, 3.613], [2.566, 3.834, 4.512], [5.112, 3.832, 4.51], [2.558, 1.281, 4.516], [5.104, 1.276, 4.514], [1.284, 3.831, 5.41], [1.277, 1.272, 5.414], [3.839, 3.823, 5.42], [3.832, 1.285, 5.425], [1.282, 2.553, 6.293], [1.279, 5.104, 6.305], [3.835, 5.106, 6.328], [3.837, 2.556, 6.334], [2.526, 2.552, 7.218], [0.037, 2.551, 7.216], [2.601, 5.108, 7.239], [5.068, 5.108, 7.241], [2.514, 3.812, 8.124], [0.048, 3.81, 8.123], [2.512, 1.292, 8.126], [0.048, 1.295, 8.125], [1.281, 4.198, 8.743], [1.28, 0.906, 8.746], [3.836, 2.55, 9.751], [1.28, 5.098, 11.702], [3.803, 1.29, 12.866], [3.802, 3.785, 12.865], [1.237, 2.54, 13.951], [2.535, 5.094, 14.957], [5.067, 5.094, 14.966], [3.795, 2.539, 16.097], [1.24, 1.205, 17.139], [1.243, 3.872, 17.144], [3.796, 5.094, 18.25]]}}], "notes_on_the_results": {"notes": ["the relaxation of cell 1 stopped before it had settled, so those values aren't a fully relaxed interface's", "the search could add or remove atoms at the chemical potentials given, as if from a reservoir, and the interface energy includes what that gained; had the two crystals been their only source, with pure elements left over, the same cells would give 2.76 J/m², or less if those elements reacted in turn", "the learned potential has this contact's own cell up to 5% from r²SCAN's, so its choice of cells, and the strain energy that the interface energy rests on, are less sure"]}, "run_times": ["structure search with the learned potential PET-MAD, 3 runs (97 to 144 atoms): 710 to 1,113 s each on 16 vCPUs (AMD EPYC).", "r²SCAN relaxation in our DFT code, 2 runs (97 to 128 atoms): 189 to 221 s each on 16 vCPUs (AMD EPYC, Intel Xeon).", "r²SCAN single point in our DFT code (128 atoms): 449 s on 16 vCPUs (AMD EPYC).", "r²SCAN single point in our DFT code (97 atoms): 87 s on 16 vCPUs (AMD EPYC)."]}